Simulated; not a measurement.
{"what": "The passage of one Pt atom through graphene with a divacancy whose 4 rim atoms are replaced by O.", "series": ["Metals through graphene with a divacancy whose 4 rim atoms are replaced by O (the metal changes)", "Pt through openings in graphene (the opening changes)"], "method": "Plane-wave PAW DFT in our DFT code, with a smooth cutoff about 570 eV, Gaussian smearing of 0.05 eV, a dipole correction and a search for lower electronic states at each minimum and top. Structures, and every value that names no other method, are from r²SCAN+rVV10 on a shifted 2×2 k-mesh, at its own lattice constant. The values of HSE06+rVV10, rev-vdW-DF2, RPBE are single points at those structures, and not their own minima or saddles. HSE06's rVV10 has our DFT code's own fitted damping. RPBE has no dispersion. Each value under energies includes the change that r²SCAN+rVV10 gave on a shifted 4×4 k-mesh. The periodic cell is neutral, with one guest, and the sheet free-standing, with no substrate, metal film or field. Energies are static, with no zero-point or thermal terms, and with collinear spin and no spin–orbit coupling.", "search": "The learned potential PET-MAD-S 1.6 proposed the structures: it dropped the atom on up to ten spots of each face (or of one, where they're alike) and put it at 16 random places in the sheet, all within 2.5 Å of the defect's middle, and relaxed 12 ways through, of which 3 had their minima relaxed in DFT. The minima and tops given here were then relaxed in r²SCAN+rVV10, with every atom free and the cell fixed, the tops by a climbing elastic band. The atom was also dropped into the widest channel in r²SCAN+rVV10 itself. The path is the lowest over all those hops, which may be joined through copies by symmetry. Hops that looked far lower than the highest weren't climbed. No path was tried on which the atom stays behind in place of one of the sheet's, so a lower route may exist. The hops include a band down the opening's middle, which r²SCAN+rVV10 climbed with no proposal.", "lab_check": "The barriers are unchecked, as we found no measured one for a metal's passage through a known opening. Against related measurements, mostly on supported sheets or bulk crystals, r²SCAN+rVV10 missed two of our marks. Taking a top under the free atom's energy plus 0.3 eV as passable, it gave 4 of 5 reported outcomes (3 of them inferred with DFT's help), but not the only one that was blocked, Au at bilayer silica. For K on graphene it gave a binding 46% (0.46 eV) stronger, and a height just over 7% lower, than those on graphite, against marks of 25% and 7%. It met our marks on 6 bond lengths in graphene's holes (1.2% off on average; 4 are EXAFS fits of N-doped carbon powders) and on adatoms' sites and magnetism (5 of 6 right, but not Co's site).", "known_errors": "The search can miss a lower path or minimum. A second one, with other random starts and twice the effort, moved 5 of 58 random cases' barriers by over 0.1 eV: one down by 0.4 eV (53%), and four up by 8 to 14%. Another learned potential led DFT to a barrier over 0.1 eV lower in 2 of 27 (by 4 to 5%), and to such a deeper minimum in 1 of 28 (by 7% of its binding). Cells about twice as large moved 10 barriers by 0.05 eV on average (1.5% of their mean, but 45% of the smallest), and their binding energies by up to 7%, though the cases that depend most on the k-mesh weren't among them. In 4 cases VASP, on the same structures, differed by up to 0.02 eV in the barrier (at most 8%) and up to 0.13 eV in the binding energy (29% of that one).", "definitions": "A minimum counts if the guest has pulled none of the sheet's atoms from its place and lies within 3.3 Å of the defect's axis, or else only where no other was found. A landing is the lowest such one that an atom dropped from that side relaxed into, which can lie within the sheet, or at which the proposed paths stopped at over 0.5 Å from the middle on that side, if the way from there has the same top. A barrier is the path's top over that landing, so it leaves out the energy to get away again afterwards. The binding energy is the free atom's and the empty sheet's, less that of the deepest minimum that counts, which needn't lie on the path. A height is over the sheet's middle plane, as that lies about the atom. The solid metal is fcc Pt.", "empty_sheet": {"cell": "C66O4", "unstrained_lattice_constant_A": 2.455, "faces_are_alike": true, "widest_straight_channel_radius_to_the_nuclei_A": 1.9, "buckling_A": 0.01, "cell_moment_muB": {"r²SCAN+rVV10": 0.0, "HSE06+rVV10": 0.0, "rev-vdW-DF2": 0.0, "RPBE": 0.0}, "work_function_of_the_upper_face_eV": 3.96, "about": "This is the lowest form that was found from starts near the plain cut. One whose atoms have hopped to other sites could be lower.", "largest_move_as_the_opening_relaxed_A": 0.1}, "free_atom_moment_muB": {"r²SCAN+rVV10": 2.0, "HSE06+rVV10": 2.0, "rev-vdW-DF2": 2.0, "RPBE": 2.0}, "energies": {"barrier_from_above_eV": {"r²SCAN+rVV10": 2.39, "HSE06+rVV10": 2.9, "rev-vdW-DF2": 2.42, "RPBE": 2.34}, "binding_energy_eV": {"r²SCAN+rVV10": 2.71, "HSE06+rVV10": 2.45, "rev-vdW-DF2": 2.8, "RPBE": 2.06}, "top_over_the_free_atom_eV": {"r²SCAN+rVV10": -0.32, "HSE06+rVV10": 0.44, "rev-vdW-DF2": -0.38, "RPBE": 0.28}, "deepest_minimum_over_the_solid_metal_eV": {"r²SCAN+rVV10": 3.4}, "top_over_the_solid_metal_eV": {"r²SCAN+rVV10": 5.79}, "deepest_minimum_over_an_adatom_on_the_perfect_sheet_eV": {"r²SCAN+rVV10": -0.96, "HSE06+rVV10": -0.85, "rev-vdW-DF2": -0.94, "RPBE": -0.97}, "top_over_an_adatom_on_the_perfect_sheet_eV": {"r²SCAN+rVV10": 1.42, "HSE06+rVV10": 2.04, "rev-vdW-DF2": 1.48, "RPBE": 1.37}}, "agreement": {"barrier_from_above": "The 4 functionals span 0.56 eV (23% of r²SCAN+rVV10's value), and agree on the sign.", "binding_energy": "The 4 functionals span 0.74 eV (27% of r²SCAN+rVV10's value), and agree on the sign.", "top_over_the_free_atom": "The 4 functionals span 0.82 eV (256% of r²SCAN+rVV10's value), and differ in sign."}, "rates": {"about": "log₁₀ of the passages a second of an atom at the upper landing, by Arrhenius's law with an assumed, and not calculated, attempt frequency of 10¹³ per second. It leaves out getting away on the far side, and the atom's leaving by easier ways.", "at_100_C": {"r²SCAN+rVV10": -19.3, "HSE06+rVV10": -26.2, "rev-vdW-DF2": -19.7, "RPBE": -18.6, "spread_in_decades": 7.6}, "at_400_C": {"r²SCAN+rVV10": -4.9, "HSE06+rVV10": -8.7, "rev-vdW-DF2": -5.1, "RPBE": -4.5, "spread_in_decades": 4.2}}, "landing_from_above": {"height_A": 2.07, "nearest_neighbours_A": {"C": [2.02, 2.02]}, "guest_hirshfeld_moment_muB": 0.0, "guest_bader_charge_e": -0.11, "largest_move_of_a_sheet_atom_A": 0.33, "cell_moment_muB": {"r²SCAN+rVV10": 0.0, "HSE06+rVV10": 0.0, "rev-vdW-DF2": 0.0, "RPBE": 0.0}, "work_function_of_the_upper_face_eV": 4.1}, "top_of_the_path": {"height_A": -1.13, "nearest_neighbours_A": {"C": [1.91, 1.94], "O": [1.94]}, "guest_hirshfeld_moment_muB": 0.41, "guest_bader_charge_e": 0.54, "sheet_bonds_opened": ["C–O from 1.38 to 1.97 Å", "C–O from 1.38 to 3.66 Å"], "largest_move_of_a_sheet_atom_A": 3.05, "cell_moment_muB": {"r²SCAN+rVV10": 1.0, "HSE06+rVV10": 1.0, "rev-vdW-DF2": 0.97, "RPBE": 0.98}, "about_the_moments": "On the finer k-mesh r²SCAN+rVV10 gives the cell 0.58 μB, so these moments, and the splitting of any levels, come partly from the coarser one.", "work_function_of_the_upper_face_eV": 4.18, "energy_of_bending_the_sheet_alone_eV": 7.83}, "path": {"about": "From above to below, in r²SCAN+rVV10, without the finer mesh. Energies count from the landing from above, and the images' include the smearing's entropy.", "steps": [{"minimum_eV": 0.0, "height_A": 2.07, "nearest_neighbours_A": {"C": [2.02, 2.02]}}, {"hop": "climbed", "top_eV": 1.66, "images_height_A": [2.07, 2.1, 2.19, 2.06, 1.79, 1.34, 0.64], "images_eV": [0.0, 0.43, 1.66, 1.11, 0.81, 0.96, 1.02], "images_cell_moment_muB": [0, 0, 0, 0, 0, 0, 0], "its_dips_relaxed": [{"minimum_eV": 0.81, "height_A": 1.78, "nearest_neighbours_A": {"C": [1.91, 2.18]}}]}, {"minimum_eV": 1.02, "height_A": 0.64, "nearest_neighbours_A": {"C": [1.87, 2.09], "O": [2.14]}}, {"hop": "climbed", "top_eV": 2.4, "images_height_A": [0.64, 0.25, 0.02, -0.64, -1.15, -1.13, -0.85, -0.73], "images_eV": [1.02, 1.06, 1.14, 1.46, 1.36, 2.4, 0.64, 0.42], "images_cell_moment_muB": [0.0, 0.0, 0.0, 0.0, 0.0, 1.0, 1.0, 1.0], "its_dips_relaxed": [{"minimum_eV": 1.35, "height_A": -1.2, "nearest_neighbours_A": {"C": [1.9, 1.93]}}]}, {"minimum_eV": 0.42, "height_A": -0.73, "nearest_neighbours_A": {"O": [1.8], "C": [1.94, 1.95]}}, {"hop": "climbed", "top_eV": 2.3, "images_height_A": [-0.73, -0.48, -0.55, -0.99, -1.7, -1.97, -2.24, -2.08, -2.06], "images_eV": [0.42, 1.33, 1.13, 1.46, 1.91, 2.3, 1.09, 0.3, 0.49], "images_cell_moment_muB": [1.0, 0.0, 0.0, 0.0, 0.0, 0.9, 0.0, 0.0, 0.0], "its_dips_relaxed": [{"minimum_eV": 1.08, "height_A": -0.5, "nearest_neighbours_A": {"O": [1.92, 2.07], "C": [1.94]}}, {"minimum_eV": 0.3, "height_A": -2.09, "nearest_neighbours_A": {"C": [2.0, 2.1]}}]}, {"minimum_eV": 0.49, "height_A": -2.06, "nearest_neighbours_A": {"C": [1.99, 2.13]}}, {"hop": "climbed", "top_eV": 2.18, "images_height_A": [-2.06, -2.16, -2.19, -2.13, -2.15], "images_eV": [0.49, 0.63, 0.95, 2.18, 2.15], "images_cell_moment_muB": [0.0, 0.0, 0.0, 0.0, 0.0]}, {"minimum_eV": 2.15, "height_A": -2.15, "nearest_neighbours_A": {"O": [2.04]}}, {"hop": "climbed", "top_eV": 2.23, "images_height_A": [-2.15, -2.11, -2.12, -2.15, -2.16, -2.12, -2.05, -2.07], "images_eV": [2.15, 2.18, 2.16, 2.15, 2.23, 1.25, 0.24, 0.0], "images_cell_moment_muB": [0.0, 0.0, 0.0, 0.0, 0.0, 0.0, 0.0, 0.0]}, {"minimum_eV": 0.0, "height_A": -2.07, "nearest_neighbours_A": {"C": [2.02, 2.02]}}], "higher_paths_tops_eV": [2.82, 3.26, 3.59, 3.59]}, "structures": {"about": "Cartesian positions in Å, from r²SCAN+rVV10, of the guest and of 24 of the sheet's atoms about its way.", "cell": [[14.728, 0.0, 0.0], [-7.364, 12.755, 0.0], [0.0, 0.0, 14.0]], "empty": ["C -1.78 2.49 0.00", "O -0.58 1.81 0.00", "C -1.82 3.88 0.00", "C 1.82 -3.88 0.00", "O 0.58 -1.81 0.00", "C 1.78 -2.49 0.00", "O 1.86 0.41 0.00", "C 3.04 -0.30 0.00", "C 0.63 2.48 0.00", "C 1.84 1.78 0.00", "C 0.63 3.90 0.00", "C 2.98 -1.72 0.00", "C -4.27 -0.37 0.00", "C -3.07 -3.91 0.00", "C -1.85 -4.61 0.00", "C -4.30 -1.79 0.00", "C -3.06 -2.49 0.00", "C -3.04 0.30 0.00", "O -1.86 -0.41 0.00", "C -4.24 2.45 0.00", "C -2.98 1.72 0.00", "C -0.63 -3.90 0.00", "C -1.84 -1.78 0.00", "C -0.63 -2.48 0.00"], "landing_from_above": ["Pt -1.16 -2.01 2.19", "C -1.78 2.49 -0.05", "O -0.58 1.81 -0.06", "C -1.82 3.88 -0.04", "C 1.83 -3.89 0.04", "O 0.59 -1.84 -0.11", "C 1.79 -2.50 -0.01", "O 1.86 0.40 -0.05", "C 3.04 -0.30 -0.05", "C 0.62 2.48 -0.05", "C 1.84 1.78 -0.05", "C 0.63 3.90 -0.05", "C 2.99 -1.72 -0.04", "C -4.28 -0.36 0.04", "C -3.07 -3.90 0.10", "C -1.84 -4.61 0.10", "C -4.30 -1.79 0.05", "C -3.09 -2.49 0.14", "C -3.06 0.30 -0.02", "O -1.89 -0.41 -0.11", "C -4.25 2.45 -0.03", "C -2.99 1.73 -0.04", "C -0.61 -3.92 0.14", "C -1.86 -1.73 0.32", "C -0.57 -2.47 0.32"], "top_of_the_path": ["Pt -1.69 -0.32 -1.61", "C -1.80 2.50 0.02", "O -0.60 1.81 0.01", "C -1.81 3.89 0.15", "C 1.85 -3.94 0.10", "O 0.63 -1.92 -0.24", "C 1.81 -2.54 -0.05", "O 1.86 0.38 -0.01", "C 3.05 -0.33 -0.01", "C 0.61 2.47 0.06", "C 1.83 1.76 0.05", "C 0.63 3.88 0.12", "C 3.00 -1.75 -0.02", "C -4.28 -0.34 -0.38", "C -3.04 -3.92 -0.02", "C -1.83 -4.65 0.11", "C -4.24 -1.78 -0.32", "C -2.99 -2.53 -0.29", "C -3.14 0.48 -0.66", "O -2.88 0.87 -2.58", "C -4.26 2.47 0.05", "C -3.02 1.79 -0.13", "C -0.59 -3.98 0.08", "C -1.72 -1.93 -0.53", "C -0.57 -2.61 -0.19"]}, "run_times": ["relaxation with r²SCAN+rVV10 in our DFT code (2 atoms): 4 s on 8 vCPUs (AMD EPYC).", "starting structures, relaxed by the learned potential PET-MAD-S 1.6 (70 atoms): 58 s on 4 vCPUs (AMD EPYC).", "r²SCAN+rVV10 relaxations in our DFT code, with searches for lower electronic states, 20 runs (70 to 71 atoms): 95 to 1,038 s each on 16 vCPUs (AMD EPYC, Intel Xeon).", "a search for resting places and paths, by the learned potential PET-MAD-S 1.6 (71 atoms): 3,604 s on 8 vCPUs (AMD EPYC).", "r²SCAN+rVV10 climbing elastic band in our DFT code, with a search for lower electronic states at its top, 16 runs (71 atoms): 520 to 4,889 s each on 16 vCPUs (AMD EPYC, Intel Xeon).", "single points in our DFT code, with searches for lower electronic states, by r²SCAN+rVV10, rev-vdW-DF2, RPBE, 4 runs (1 to 71 atoms): 229 to 1,058 s each on 16 vCPUs (AMD EPYC, Intel Xeon).", "HSE06+rVV10 single point in our DFT code, started from r²SCAN+rVV10's, with searches for lower electronic states, 4 runs (1 to 71 atoms): 32 to 45 s each on one H200.", "single points in our DFT code, with searches for lower electronic states, by r²SCAN+rVV10 (70 atoms): 408 s on 16 vCPUs (AMD EPYC).", "r²SCAN+rVV10 relaxation of the solid metal in our DFT code (1 atoms): 10 s on 8 vCPUs (AMD EPYC)."]}